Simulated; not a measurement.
{"series": "Core levels after adsorption of ammonia and the methylamines on bare Ge(100), with buckled dimers (p(2×2))", "what_changes": "the number of methyl groups", "about": "These values are gathered from the members' own records, and the series may have further members that aren't given here. A pair of members is compared in the methods that have both. The methods disagree on it if two put it in opposite orders, each by more than any stated margin, and it's otherwise too close to tell if one is within that margin. Signs are counted likewise. A percentage is null where the mean size is within the margin. Agreement between methods doesn't show that they're right.", "quantities": [{"quantity": "N 1s binding energy from the clean face's vacuum level, in eV", "methods_and_checks": ["Plane-wave PAW DFT in VASP 6.6.1, as the difference of total energies with and without a core hole, corrected on a surface for the hole's periodic images. Each functional takes the same structure, which r²SCAN+rVV10 in our DFT code relaxed, mostly from a learned potential's proposal. Each element's binding energies are tied to one measured line, so the functionals' agreement on their size shows little, and it's their changes between members that test them. The runs have a frozen core, and on our test molecules r²SCAN's 2p shifts of Al, Si, P and S were on average 6 to 7% larger than all-electron PySCF's, by up to 0.6 eV, and some metals' were off by as large a share or more. A small shift whose initial- and final-state parts nearly cancel can be off by a larger one. A member with unlike atoms of an element gives the sort that its note names. Unless the quantity names an element, that atom can be of another element from one member to the next, as the one that binds comes first. Outside metals each face has its own zero, its vacuum level, so a change of binding energy between faces includes that of their potentials, and spectra wouldn't show it as it stands. Members can differ in their site and coverage, and their own records have the known errors."], "members": [{"member": "NH3", "note": "1s of N in NH3, bonded to 3 H, and to Ge of the surface", "r²SCAN": 406.17, "HSE06": 406.16, "PBEsol": 406.0}, {"member": "HNMe2", "note": "1s of N in HNMe2, bonded to H and 2 C, and to Ge of the surface", "r²SCAN": 405.68, "HSE06": 405.71, "PBEsol": 405.66}, {"member": "NMe3", "note": "1s of N in NMe3, bonded to 3 C, and to Ge of the surface", "r²SCAN": 405.61, "HSE06": 405.63, "PBEsol": 405.68}], "agreement": {"margin": 0.1, "all methods": {"on_each_member's_sign": {"agree": 3, "disagree": 0}, "on_each_pair's_order": {"agree": 2, "disagree": 0, "too_close_to_tell": 1}}, "HSE06 against r²SCAN": {"on_each_member's_sign": {"agree": 3, "disagree": 0}, "on_each_pair's_order": {"agree": 2, "disagree": 0, "too_close_to_tell": 1}, "mean_difference": 0.0133, "mean_absolute_difference_as_percent_of_the_mean_size": 0.0, "mean_absolute_difference_in_changes_between_members_as_percent_of_their_mean_size": 7.1}, "PBEsol against r²SCAN": {"on_each_member's_sign": {"agree": 3, "disagree": 0}, "on_each_pair's_order": {"agree": 2, "disagree": 0, "too_close_to_tell": 1}, "mean_difference": -0.04, "mean_absolute_difference_as_percent_of_the_mean_size": 0.0, "mean_absolute_difference_in_changes_between_members_as_percent_of_their_mean_size": 42.9}}}, {"quantity": "shift of the named atom's line from the free molecule's, in eV", "methods_and_checks": ["Plane-wave PAW DFT in VASP 6.6.1, as the difference of total energies with and without a core hole, corrected on a surface for the hole's periodic images. Each functional takes the same structure, which r²SCAN+rVV10 in our DFT code relaxed, mostly from a learned potential's proposal. Each element's binding energies are tied to one measured line, so the functionals' agreement on their size shows little, and it's their changes between members that test them. The runs have a frozen core, and on our test molecules r²SCAN's 2p shifts of Al, Si, P and S were on average 6 to 7% larger than all-electron PySCF's, by up to 0.6 eV, and some metals' were off by as large a share or more. A small shift whose initial- and final-state parts nearly cancel can be off by a larger one. A member with unlike atoms of an element gives the sort that its note names. Unless the quantity names an element, that atom can be of another element from one member to the next, as the one that binds comes first. Outside metals each face has its own zero, its vacuum level, so a change of binding energy between faces includes that of their potentials, and spectra wouldn't show it as it stands. Members can differ in their site and coverage, and their own records have the known errors."], "members": [{"member": "NH3", "note": "1s of N in NH3, bonded to 3 H, and to Ge of the surface; counted from free NH3's N bonded to 3 H", "r²SCAN": 0.65, "HSE06": 0.64, "PBEsol": 0.48}, {"member": "HNMe2", "note": "1s of N in HNMe2, bonded to H and 2 C, and to Ge of the surface; counted from free HNMe2's N bonded to H and 2 C", "r²SCAN": 0.82, "HSE06": 0.83, "PBEsol": 0.7}, {"member": "NMe3", "note": "1s of N in NMe3, bonded to 3 C, and to Ge of the surface; counted from free NMe3's N bonded to 3 C", "r²SCAN": 0.86, "HSE06": 0.85, "PBEsol": 0.76}], "agreement": {"margin": 0.1, "all methods": {"on_each_member's_sign": {"agree": 3, "disagree": 0}, "on_each_pair's_order": {"agree": 2, "disagree": 0, "too_close_to_tell": 1}}, "HSE06 against r²SCAN": {"on_each_member's_sign": {"agree": 3, "disagree": 0}, "on_each_pair's_order": {"agree": 2, "disagree": 0, "too_close_to_tell": 1}, "mean_difference": -0.00333, "mean_absolute_difference_as_percent_of_the_mean_size": 1.3, "mean_absolute_difference_in_changes_between_members_as_percent_of_their_mean_size": 9.5}, "PBEsol against r²SCAN": {"on_each_member's_sign": {"agree": 3, "disagree": 0}, "on_each_pair's_order": {"agree": 2, "disagree": 0, "too_close_to_tell": 1}, "mean_difference": -0.13, "mean_absolute_difference_as_percent_of_the_mean_size": 16.7, "mean_absolute_difference_in_changes_between_members_as_percent_of_their_mean_size": 33.3}}}, {"quantity": "shift from the substrate's own line, of a surface atom that the species has changed, in eV", "methods_and_checks": ["Plane-wave PAW DFT in VASP 6.6.1, as the difference of total energies with and without a core hole, corrected on a surface for the hole's periodic images. Each functional takes the same structure, which r²SCAN+rVV10 in our DFT code relaxed, mostly from a learned potential's proposal. Each element's binding energies are tied to one measured line, so the functionals' agreement on their size shows little, and it's their changes between members that test them. The runs have a frozen core, and on our test molecules r²SCAN's 2p shifts of Al, Si, P and S were on average 6 to 7% larger than all-electron PySCF's, by up to 0.6 eV, and some metals' were off by as large a share or more. A small shift whose initial- and final-state parts nearly cancel can be off by a larger one. A member with unlike atoms of an element gives the sort that its note names. Unless the quantity names an element, that atom can be of another element from one member to the next, as the one that binds comes first. Outside metals each face has its own zero, its vacuum level, so a change of binding energy between faces includes that of their potentials, and spectra wouldn't show it as it stands. Members can differ in their site and coverage, and their own records have the known errors."], "members": [{"member": "NH3", "note": "3d5/2 of surface Ge bonded to 3 Ge, and to N of the species", "r²SCAN": 0.45, "HSE06": 0.49, "PBEsol": 0.42}, {"member": "HNMe2", "note": "3d5/2 of surface Ge bonded to 3 Ge, and to N of the species", "r²SCAN": 0.36, "HSE06": 0.4, "PBEsol": 0.33}, {"member": "NMe3", "note": "3d5/2 of surface Ge bonded to 3 Ge, and to N of the species", "r²SCAN": 0.38, "HSE06": 0.43, "PBEsol": 0.34}], "agreement": {"margin": 0.1, "all methods": {"on_each_member's_sign": {"agree": 3, "disagree": 0}, "on_each_pair's_order": {"agree": 0, "disagree": 0, "too_close_to_tell": 3}}, "HSE06 against r²SCAN": {"on_each_member's_sign": {"agree": 3, "disagree": 0}, "on_each_pair's_order": {"agree": 0, "disagree": 0, "too_close_to_tell": 3}, "mean_difference": 0.0433, "mean_absolute_difference_as_percent_of_the_mean_size": 10.9, "mean_absolute_difference_in_changes_between_members_as_percent_of_their_mean_size": null}, "PBEsol against r²SCAN": {"on_each_member's_sign": {"agree": 3, "disagree": 0}, "on_each_pair's_order": {"agree": 0, "disagree": 0, "too_close_to_tell": 3}, "mean_difference": -0.0333, "mean_absolute_difference_as_percent_of_the_mean_size": 8.4, "mean_absolute_difference_in_changes_between_members_as_percent_of_their_mean_size": null}}}, {"quantity": "C 1s binding energy from the clean face's vacuum level, in eV", "methods_and_checks": ["Plane-wave PAW DFT in VASP 6.6.1, as the difference of total energies with and without a core hole, corrected on a surface for the hole's periodic images. Each functional takes the same structure, which r²SCAN+rVV10 in our DFT code relaxed, mostly from a learned potential's proposal. Each element's binding energies are tied to one measured line, so the functionals' agreement on their size shows little, and it's their changes between members that test them. The runs have a frozen core, and on our test molecules r²SCAN's 2p shifts of Al, Si, P and S were on average 6 to 7% larger than all-electron PySCF's, by up to 0.6 eV, and some metals' were off by as large a share or more. A small shift whose initial- and final-state parts nearly cancel can be off by a larger one. A member with unlike atoms of an element gives the sort that its note names. Unless the quantity names an element, that atom can be of another element from one member to the next, as the one that binds comes first. Outside metals each face has its own zero, its vacuum level, so a change of binding energy between faces includes that of their potentials, and spectra wouldn't show it as it stands. Members can differ in their site and coverage, and their own records have the known errors."], "members": [{"member": "HNMe2", "note": "1s of C in HNMe2, bonded to 3 H and N", "r²SCAN": 291.13, "HSE06": 291.12, "PBEsol": 291.0}, {"member": "NMe3", "note": "1s of C in NMe3, bonded to 3 H and N", "r²SCAN": 290.96, "HSE06": 290.94, "PBEsol": 290.87}], "agreement": {"margin": 0.1, "all methods": {"on_each_member's_sign": {"agree": 2, "disagree": 0}, "on_each_pair's_order": {"agree": 1, "disagree": 0}}, "HSE06 against r²SCAN": {"on_each_member's_sign": {"agree": 2, "disagree": 0}, "on_each_pair's_order": {"agree": 1, "disagree": 0}, "mean_difference": -0.015, "mean_absolute_difference_as_percent_of_the_mean_size": 0.0, "mean_absolute_difference_in_changes_between_members_as_percent_of_their_mean_size": 5.9}, "PBEsol against r²SCAN": {"on_each_member's_sign": {"agree": 2, "disagree": 0}, "on_each_pair's_order": {"agree": 1, "disagree": 0}, "mean_difference": -0.11, "mean_absolute_difference_as_percent_of_the_mean_size": 0.0, "mean_absolute_difference_in_changes_between_members_as_percent_of_their_mean_size": 23.5}}}]}